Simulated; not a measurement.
{"formula": "Sb2SeS2", "space_group": "R-3m", "property": "quasiparticle band gap", "method": {"name": "G₀W₀ from r²SCAN, without phonons or spin–orbit coupling, but for the values that name the coupling", "program": "dft", "known_error": "In our tests on 16 semiconductors with heavy atoms, none an oxide, G₀W₀ from r²SCAN missed the measured band gap by 0.2 eV on average without spin–orbit coupling, and by 0.13 with it."}, "notes": ["For the gap with spin–orbit coupling, each band edge is moved as the coupling moves it in r²SCAN.", "The DFT code gives the quasiparticle levels, and our own scripts extrapolate them in plane waves and k-points and interpolate them onto a denser mesh of k-points."], "structure": {"cell": {"a": 3.938, "c": 28.288}, "sites": [["Sb", "6c", 0, 0, 0.4013], ["Se", "3a", 0, 0, 0], ["S", "6c", 0, 0, 0.2158]], "relaxed_in": "r²SCAN+rVV10", "starting_structure": "a calculated one from the Open Quantum Materials Database"}, "values": {"band_gap_eV": 0.81, "gap_type": "direct", "valence_top_at": "Γ", "conduction_bottom_at": "Γ", "least_direct_gap_eV": 0.81, "numerical_error_eV": 0.06, "quasiparticle_weight_at_valence_top": 0.75, "quasiparticle_weight_at_conduction_bottom": 0.78, "gap_between_the_same_states_in_r²SCAN_eV": 0.67, "gap_between_the_same_states_with_bare_exchange_eV": 4.4, "band_gap_with_spin_orbit_eV": 0.7, "least_direct_gap_with_spin_orbit_eV": 0.7}, "measured": ["Measured on Sb2S2Se (alloy, Pnma): band gap 1.42 eV (film, optical transmission)."], "ground_state": {"method": "r²SCAN+rVV10", "program": "dft", "energy_above_hull_meV_per_atom": 76, "band_gap_eV": 0.65, "band_gap_with_spin_orbit_eV": 0.54, "magnetic_order": "none"}, "notes_on_the_results": {"notes": ["G₀W₀ starts from r²SCAN without rVV10, whose gap on this structure is 0.67 eV.", "On 128 k-points, with the screening and the empty bands cut off at 100 eV, G₀W₀'s gap is an unconverged 0.75 eV. Extrapolating the mesh, from 50 and 128 points, changes that by −0.04 eV. Extrapolating the basis, by runs with harder PAW files and cutoffs of up to 400 eV on a coarser mesh, and by a remainder that is fitted to higher cutoffs in small cells, changes it by +0.10 eV. The numerical error is about ±0.06 eV, mostly from the basis."]}, "run_times": {"this_property": ["G₀W₀@r²SCAN quasiparticle energies with their ground state, 4 runs (5 atoms): from 6 s (4 k-points, 317 bands, 100 eV screening cutoff) to 21 s (4 k-points, 1,240 bands, 260 eV screening cutoff) on 4 vCPUs (AMD EPYC), summing to 51 s.", "G₀W₀@r²SCAN quasiparticle energies with their ground state, 2 runs (5 atoms): 12 s (128 k-points, 317 bands, 100 eV screening cutoff) and 18 s (4 k-points, 2,335 bands, 400 eV screening cutoff) on 16 vCPUs (AMD EPYC).", "r²SCAN+rVV10 single point with band energies (5 atoms, 242 k-points, bands at 24 k-points): 4 s on 4 vCPUs (AMD EPYC).", "r²SCAN single point, 2 runs (5 atoms): 3 s (100 k-points) and 5 s (392 k-points) on 4 vCPUs (AMD EPYC).", "r²SCAN single point with band energies, 3 runs (5 atoms, 242 k-points): from 7 s (bands at 33 k-points) to 11 s (bands at 104 k-points) on 4 vCPUs (AMD EPYC), summing to 25 s.", "r²SCAN+SOC single point with band energies (5 atoms, 121 k-points, with a search for the band edges over many further k-points): 6 s on 16 vCPUs (AMD EPYC).", "Together these used 15 vCPU-minutes."]}}